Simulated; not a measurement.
{"formula": "Ba3Bi2(PO4)4", "space_group": "C2/c", "property": "point defect", "of": {"defect": "Sn on Bi's site"}, "method": {"name": "r²SCAN supercell at one k-point, searched from several starting structures in PBEsol, corrected for its size, and set against HSE06's band edges", "program": "VASP 6.6.1, with our DFT code for the band edges and the permittivity, and pydefect 0.10.1 for the correction"}, "notes": ["Charges from +1 to −1 were calculated, in a supercell of 100 atoms whose images lie 11.1 Å apart. There, at one mean-value k-point, away from Γ, VASP relaxed ten defect structures with PBEsol, and then, with r²SCAN, the best at each charge that the defect held. A relaxation stops, often at its first step in the second functional, once it is predicted to gain under 4 meV more in the first or 8 meV in the second, and that gain is counted. One that runs out of steps may have up to 50 meV left. The size correction (after Kumagai and Oba) uses a static permittivity of 9 to 26 by axis.", "The band edges are HSE06's, by our DFT code, 5.5 eV apart. Aligned by the mean electrostatic potential, HSE06's valence-band top lies 0.80 eV below r²SCAN's, and its conduction-band bottom 0.26 eV above r²SCAN's, whose gap is 4.48 eV with the supercell's settings. These values leave out spin–orbit coupling, which narrows the ground state's gap by 0.78 eV. Unless it is said below, a deep level stays put while those edges move, so its depth changes by that edge's shift.", "Only the nearest neighbours are listed, so longer bonds may be left out.", "The remaining notes are on the crystal's structure and ground state.", "With spin–orbit coupling a gap in r²SCAN is usually too narrow, so it needn't be nearer the real one than the gap without."], "caution": "Some of these results are doubtful; see the notes after them.", "structure": {"cell": {"a": 20.474, "b": 8.804, "c": 8.739, "beta": 109.99}, "sites": [["Ba", "4e", 0, 0.0548, 0.25], ["Ba", "8f", 0.2166, 0.0622, 0.7744], ["Bi", "8f", 0.0812, 0.4418, 0.6843], ["P", "8f", 0.1112, 0.2127, 0.9876], ["P", "8f", 0.1447, 0.3061, 0.4508], ["O", "8f", 0.0651, 0.319, 0.4031], ["O", "8f", 0.0737, 0.0889, 0.0467], ["O", "8f", 0.0795, 0.3736, -0.0034], ["O", "8f", 0.0949, 0.1934, 0.7987], ["O", "8f", 0.1695, 0.4263, 0.3517], ["O", "8f", 0.1733, 0.358, 0.6347], ["O", "8f", 0.1708, 0.1485, 0.4386], ["O", "8f", 0.1896, 0.2079, 0.0731]], "relaxed_in": "r²SCAN", "starting_structure": "a measured one from the Crystallography Open Database"}, "values": {"stable_charges": null, "transition_levels": null, "formation_energy_with_fermi_level_at_valence_band_top_eV": null, "formation_energy_with_fermi_level_in_mid_gap_eV": null}, "ground_state": {"method": "r²SCAN", "program": "our DFT code", "energy_above_hull_meV_per_atom": 0, "magnetic_order": "none"}, "notes_on_the_results": {"notes": ["The defect's levels aren't settled, since the perfect crystal itself may gain by the distortion that the defect sets off.", "What follows is what came out all the same, and none of it is settled. As the Fermi level rises through the gap, the defect's charge goes from +1 to −1. (+1/−1) lies 2.53 eV above the valence-band top and 3.00 eV below the conduction-band bottom. It takes more than one electron at once (negative U), and there the charge 0 lies 0.42 eV higher.", "At a charge of −1, it has 4 O at 2.17 to 2.41 Å, where Bi had 5 O at 2.20 to 2.60 Å (of which 1 O is now 2.98 Å away). At a charge of +1, it has 6 O at 2.03 to 2.16 Å, where Bi had 5 O at 2.20 to 2.60 Å, and lies 0.4 Å off the site, and one O atom has moved 1.6 Å towards the defect's site.", "Formation energy, not settled: 0.63 eV with the Fermi level in mid-gap (−1.67 eV at the valence-band top and −2.14 eV at the conduction-band bottom), under the conditions of growth that favour the defect most, with chemical potentials, counted from the elements at 0 K, of −0.56 eV for Sn and 0.00 eV for Bi, in equilibrium with elemental Bi, solid Ba₃(PO₄)₂ from the Materials Project and solid BaSn(PO₄)₂ from the Materials Project. Where the energy is below zero, the defect would form until it had moved the Fermi level.", "At a charge of 0 the defect can capture an electron from the conduction-band bottom, which frees 3.43 eV. Its luminescence isn't settled, since its levels aren't, so these numbers are only for information. The atoms then move, by 6.4 amu^½ Å in mass-weighted distance, and give 1.72 eV to phonons, so the emission peaks at 1.71 eV. Of that relaxation, 0.44 eV is the correction for the cell's size, mostly for the ions' polarisation beyond it. The motion and its forces are only those within the cell. By the forces that set off that motion, the phonons' mean energy is 59 meV, and so the Huang–Rhys factor is 29. That makes the band 0.75 eV wide at half its height in the cold, and 0.83 eV at 300 K. The two states' parabolas cross 0.42 eV up, which is the classical barrier to capture without light. Any error in HSE06's gap passes into these energies. This capture is at the level (0/−1), 2.11 eV above the valence-band top and 3.43 eV below the conduction-band bottom. That isn't among the levels above, since the state at a charge of 0 misses being stable by 0.42 eV where it comes nearest. In that state, with one unpaired electron and 49% of the atoms' spin on one Sn, it has 5 O at 2.10 to 2.39 Å, where Bi had 5 O at 2.20 to 2.60 Å.", "The remaining notes are on the crystal's structure and ground state.", "The ground state's band edges weren't searched for again with spin–orbit coupling, so its gap with that may be too wide.", "Without spin–orbit coupling, a wide gap in r²SCAN of an oxide of Bi is typically within about 10% of the measured edge of absorption."], "on_the_method": {"known_error": "Twenty donors' levels were 0.15 eV from measured ones on average, but the seven deeper than 0.1 eV were 0.4 off and the worst 1.4; formation energies were 0.5 eV off for Schottky and Frenkel pairs, nearly all in halides, and a like calculation of neutral oxygen vacancies was 0.8 eV off."}}, "run_times": {"this_property": ["Our DFT code, r²SCAN single point (50 atoms, 16 k-points): 9 s on 16 vCPUs (AMD EPYC).", "Our DFT code, HSE06 single point with band energies (50 atoms, 9 k-points, bands at 2 k-points): 3.1 min on 16 vCPUs (AMD EPYC).", "Our DFT code, r²SCAN single point with band energies (50 atoms, 32 k-points, bands at 4 k-points): 10 s on 16 vCPUs (AMD EPYC).", "Our DFT code, r²SCAN DFPT Γ-point phonons, permittivity and Born charges with their ground state (50 atoms, 16 k-points, further k-points of its own for the field's response): 2.1 min on 16 vCPUs (AMD EPYC).", "pydefect, finite-size charge corrections, 11 runs: 2 to 4 s each on 4 vCPUs, summing to 28 s.", "Its runs, timed or not, include those on the perfect crystal, and any on an element, but not those behind its hull of competing phases."]}}